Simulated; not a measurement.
{"formula": "Po2Se", "space_group": "P6_3mc", "property": "effective masses", "method": {"name": "r²SCAN+rVV10 without spin–orbit coupling or phonons, as the bare bands' conductivity masses, averaged over each edge's carriers at 300 K", "program": "The DFT code and BoltzTraP2 26.3.1", "known_error": "In our tests on two lead chalcogenides, of whose gaps spin–orbit coupling takes much, masses without it were about four times the measured ones or more."}, "notes": ["A carrier's mass is the harmonic mean over directions.", "The distance to the next band is the least at one k-point, among the states within 0.1 eV of the edge.", "Coordinates of k are in the reciprocal axes of the conventional cell.", "The remaining notes are on the crystal's structure and ground state.", "Nearly all the compounds of Po from which the hull is built are copies of like elements' compounds, so a missing competing phase is likelier than usual.", "Without spin–orbit coupling, the gap in r²SCAN+rVV10 of a compound of Pb, Bi or Po can be far wider than the real one, as it is in PbTe and Bi₂Te₃.", "With spin–orbit coupling a gap in r²SCAN+rVV10 is usually too narrow, so it needn't be nearer the real one than the gap without."], "caution": "Some of these results are doubtful; see the notes after them.", "structure": {"cell": {"a": 4.234, "c": 12.676}, "sites": [["Po", "2a", 0, 0, 0], ["Po", "2b", "1/3", "2/3", 0.1566], ["Se", "2b", "1/3", "2/3", 0.7861]], "relaxed_in": "r²SCAN+rVV10", "starting_structure": "a guess, made by putting other elements into another crystal's structure, with its cell estimated from like compounds, by learned potentials and a fit to DFT's volumes"}, "values": {"electron_mass_mₑ": 0.11, "electron_masses_by_direction_mₑ": {"in the ab plane": 0.098, "along c": 0.16}, "electron_density_of_states_mass_mₑ": 0.3, "effective_density_of_conduction_states_at_300_K_per_cm3": 4.1e+18, "conduction_bottom_at": "Γ", "distance_to_the_next_conduction_band_eV": 0.46, "hole_mass_mₑ": 0.3, "hole_masses_by_direction_mₑ": {"in the ab plane": 0.38, "along c": 0.22}, "hole_density_of_states_mass_mₑ": 1.4, "effective_density_of_valence_states_at_300_K_per_cm3": 4.1e+19, "valence_top_at": "near k = (0.21, 0.21, 0)", "distance_to_the_next_valence_band_eV": 0.43}, "ground_state": {"method": "r²SCAN+rVV10", "program": "dft", "energy_above_hull_meV_per_atom": 0, "magnetic_order": "none"}, "notes_on_the_results": {"notes": ["Spin–orbit coupling, which is left out, takes much of HSE06's gap, so the real masses may be far from these, and even several times lighter.", "With spin–orbit coupling HSE06 leaves little or no gap, so the real crystal may be a semimetal without these band edges.", "The remaining notes are on the crystal's structure and ground state.", "Spin–orbit coupling takes the ground state's density of states at the Fermi level from 0.00 to 0.19 per eV per atom."]}, "run_times": {"this_property": ["r²SCAN+rVV10 single point with band energies, 2 runs (6 atoms, 192 k-points): 12 s (bands at 1 k-point) and 19 s (bands at 42 k-points) on 4 vCPUs (AMD EPYC).", "r²SCAN+rVV10 single point with band energies, 5 runs (6 atoms, 192 k-points): from 19 s (bands at 208 k-points) to 24 s (bands at 320 k-points) on 16 vCPUs (AMD EPYC), summing to 1.8 min.", "BoltzTraP2, band interpolation and Boltzmann transport (6 atoms, 5 bands, 716 irreducible k-points): 45 s on 4 vCPUs (Intel Xeon).", "Together these used 34 vCPU-minutes."]}}